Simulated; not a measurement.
{"formula": "AgHBr", "space_group": "Fmmm", "property": "Bader charges", "method": {"name": "r²SCAN+rVV10, with Bader's analysis of the density", "program": "our DFT code", "known_error": "In our tests on over 100 crystals, our DFT code's and VASP's mean charges of an element differed by 0.01 e in the median, and by about 0.3 e at most, in perchlorates, where our DFT code's match a calculation with all the electrons."}, "notes": ["A Bader charge is not an oxidation state: in a salt it's usually smaller, and in an alloy it also counts how the atoms share the space.", "Our own script averages the atoms' charges, and gives any maximum of the density on a bond between two like atoms of a non-metal or metalloid to those atoms.", "The remaining notes are on the crystal's structure and ground state.", "r²SCAN+rVV10 puts Cu's and Ag's filled d levels too high, so such a compound's gap is typically 1 to 2 eV too narrow, and can close."], "structure": {"cell": {"a": 5.974, "b": 6.001, "c": 14.435}, "sites": [["Ag", "8f", 0.25, 0.25, 0.25], ["H", "8g", 0.0624, 0, 0], ["Br", "8i", 0, 0, 0.3717]], "relaxed_in": "r²SCAN+rVV10", "starting_structure": "a calculated one from the Open Quantum Materials Database"}, "values": {"mean_charges_e": {"Ag": 0.43, "H": -0.01, "Br": -0.43}, "mean_basin_volumes_Å3": {"Ag": 20.6, "H": 9.8, "Br": 33.9}}, "ground_state": {"method": "r²SCAN+rVV10", "program": "our DFT code", "energy_above_hull_meV_per_atom": 59, "magnetic_order": "none"}, "run_times": {"this_property": ["Our DFT code, r²SCAN+rVV10 single point with Bader charges (6 atoms, 320 k-points): 22 s on 4 vCPUs (Intel Xeon)."]}}